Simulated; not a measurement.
{"material": "amorphous Si₄₁H₃₈N₂₁ at 2.170 g/cm³", "nominal_atomic_percent": {"H": 38.0, "N": 21.0, "Si": 41.0}, "how_its_cells_were_made": "Learned potentials (NEPs) cooled 6 melts of about 137 atoms (starting temperature 2900 to 3500 K) at 6.3 to 7.7 K/ps, at the stated density. Of several coolings of each, the amorphous one of lowest energy was annealed by the learned potential PET-MAD. The amorphous ones were 4 from NEP89 and 2 from the NEP fitted to PBEsol. VASP, in r²SCAN+rVV10 without spin, then relaxed each glass's atoms at 0 K. Springs hindered gas molecules from forming while it was hot. The density is an input. So fast a quench leaves far more dangling bonds than a real film has, and the composition may really crystallise or unmix.", "cell": "Number 6 of 6. One cell's values scatter about the glass's.", "atoms_in_the_cell": {"H": 53, "N": 29, "Si": 57}, "structure": {"method": "A learned potential's quench, last relaxed in r²SCAN+rVV10 by our DFT code.", "cubic_cell_side_angstrom": 11.639, "positions_angstrom": {"H": [[2.41, 6.96, 11.04], [1.34, 1.46, 1.16], [8.86, 2.17, 8.6], [6.27, 7.39, 0.56], [2.65, 10.11, 7.66], [2.83, 10.09, 3.82], [0.72, 7.83, 10.01], [6.38, 10.97, 5.96], [10.1, 10.25, 5.41], [10.9, 8.38, 7.89], [5.76, 1.8, 0.74], [8.04, 0.18, 9.53], [5.48, 5.42, 3.22], [6.11, 3.78, 6.88], [5.37, 8.3, 10.4], [1.28, 4.88, 3.18], [3.98, 7.43, 0.73], [8.68, 0.86, 0.09], [3.0, 9.25, 1.9], [4.92, 8.42, 3.63], [4.25, 4.27, 7.75], [5.22, 9.48, 1.03], [4.43, 4.31, 5.24], [4.68, 10.98, 4.8], [10.68, 6.01, 7.53], [5.79, 3.83, 1.57], [10.97, 8.07, 5.68], [7.55, 4.99, 10.4], [6.5, 1.78, 10.48], [9.66, 6.16, 5.43], [6.43, 4.68, 8.81], [3.45, 9.59, 5.99], [0.91, 7.3, 0.62], [3.98, 8.26, 5.19], [2.09, 6.65, 6.22], [7.05, 0.09, 1.45], [4.43, 2.26, 6.49], [9.75, 4.03, 4.59], [2.94, 8.14, 3.47], [6.53, 1.46, 7.38], [0.83, 8.24, 7.44], [7.84, 2.46, 1.24], [2.81, 2.4, 7.94], [4.32, 2.61, 9.78], [5.38, 5.81, 0.72], [4.3, 1.77, 2.64], [8.06, 3.43, 10.09], [2.33, 4.68, 6.59], [5.09, 0.77, 7.83], [4.72, 11.3, 2.48], [2.72, 6.02, 4.44], [5.65, 3.84, 11.03], [0.34, 5.1, 5.31]], "N": [[10.34, 8.55, 8.73], [3.73, 8.63, 6.09], [7.85, 8.82, 9.82], [0.86, 10.39, 9.63], [3.2, 7.82, 8.53], [9.89, 10.58, 10.61], [5.71, 10.9, 10.32], [6.09, 0.8, 8.0], [7.88, 4.57, 2.79], [1.66, 5.93, 8.72], [10.69, 11.26, 7.76], [8.69, 4.3, 7.02], [5.75, 9.23, 8.02], [6.8, 10.16, 3.41], [3.19, 0.32, 9.42], [8.32, 9.89, 7.29], [8.24, 7.05, 7.44], [8.27, 4.3, 10.55], [6.64, 8.38, 5.6], [7.99, 9.3, 0.94], [10.2, 7.98, 11.43], [3.19, 9.65, 11.0], [4.35, 5.71, 9.91], [10.88, 5.63, 9.93], [7.07, 5.57, 5.29], [3.65, 0.4, 0.52], [5.39, 6.6, 7.35], [7.49, 2.43, 5.25], [7.21, 7.37, 3.04]], "Si": [[9.42, 6.58, 0.78], [9.39, 5.87, 6.84], [4.03, 11.15, 10.72], [7.48, 7.65, 1.34], [9.83, 4.71, 11.08], [7.31, 3.98, 6.05], [9.52, 2.83, 7.42], [0.1, 3.02, 7.71], [3.0, 2.06, 9.38], [4.53, 8.1, 7.52], [6.37, 8.59, 3.92], [8.98, 1.51, 5.58], [5.57, 11.38, 3.68], [4.32, 2.83, 5.12], [8.59, 8.51, 8.28], [10.86, 10.36, 9.21], [0.1, 8.62, 0.77], [1.69, 10.87, 3.3], [8.91, 9.27, 11.13], [6.16, 9.32, 9.71], [7.81, 10.61, 2.08], [3.89, 8.9, 0.78], [10.65, 6.39, 2.72], [3.0, 3.71, 0.8], [1.98, 7.04, 3.63], [10.1, 0.36, 0.1], [10.99, 7.32, 9.99], [9.6, 4.43, 3.17], [6.71, 9.76, 6.68], [6.24, 1.99, 4.05], [11.5, 7.8, 4.32], [6.97, 3.2, 2.18], [6.63, 0.58, 9.61], [10.91, 2.87, 2.09], [1.17, 4.03, 5.94], [10.52, 1.31, 3.83], [10.92, 2.6, 11.37], [1.5, 3.48, 2.54], [0.81, 0.65, 4.94], [1.47, 10.07, 11.24], [11.48, 9.55, 2.84], [5.13, 5.25, 8.42], [1.1, 5.92, 1.74], [4.34, 1.85, 1.15], [2.93, 6.61, 9.72], [9.45, 10.98, 6.53], [9.98, 11.24, 2.39], [2.0, 11.12, 8.51], [1.47, 3.17, 10.77], [6.82, 6.87, 6.41], [6.89, 5.74, 3.57], [0.45, 0.69, 7.3], [2.12, 2.5, 4.52], [1.89, 7.2, 7.54], [4.71, 4.91, 11.41], [0.61, 4.7, 9.29], [2.01, 0.13, 1.13]]}}, "density": {"method": "It's an input.", "g_per_cm3": 2.17}, "pressure": {"method": "The static pressure at that density, in r²SCAN+rVV10 by our DFT code.", "known_error": "It was within 1.5 GPa of VASP's in 19 films. It depends on the quench, and isn't a prediction of a deposited film's stress.", "gpa": 3.4}, "thermal_conductivity": {"method": "Calculated by the harmonic theory of Allen and Feldman, in r²SCAN+rVV10 without spin, by our plane-wave PAW DFT code. That relaxed the cell's atoms again at its volume, to 0.003 eV/Å, and found its force constants by perturbation theory, at 500 eV and the k-point (¼, ¼, ¼). They were interpolated to 4×4×4 wavevectors. The long-ranged forces of the Born charges are left out in this cell, where the filled and empty levels at that k-point, which may be a defect's, lie within 0.5 eV, and the levels there are smeared by 0.05 eV. A mode's diffusivity sums its couplings to the others by the heat flux, and we gave that sum's delta function a Gaussian's standard deviation of 1.4 meV, which is four spacings of the lower half of the modes. The modes have Bose–Einstein statistics, and the structure is frozen at every temperature. Anharmonicity, the long free paths of sound waves, any electrons' heat and a film's interfaces are left out.", "known_error": "It failed its check, and can read far too low. For 17 films of silicon nitride, silicon and carbon at room temperature, it gave a median 0.7 of the measured value, and 0.4 to 1.0 for eight in ten. It told them apart no better than one constant does. Hydrogenated silicon came out at a third of the measured value, and a bulk diamond-like carbon at under a tenth. Three carbon films read 0.8 to 1.5 at room temperature, and 0.4 to 0.9 at 100 K.", "at_300_k_w_per_m_k": 0.637, "along_x_y_and_z_at_300_k_w_per_m_k": [0.62, 0.684, 0.606], "by_temperature_w_per_m_k": {"100 K": 0.337, "150 K": 0.457, "200 K": 0.538, "250 K": 0.595, "300 K": 0.637, "400 K": 0.692, "500 K": 0.725, "600 K": 0.746}}, "run_times": ["r²SCAN+rVV10 relaxation, perturbation theory and Allen–Feldman sums in our DFT code (139 atoms): 2,012 s on 16 vCPUs (AMD EPYC)."]}